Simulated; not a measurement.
{"formula": "Mg4VO5", "space_group": "I4/m", "property": "Bader charges", "method": {"name": "r²SCAN+U (U = 1 eV on V), with Bader's analysis of the density", "program": "our DFT code", "known_error": "In our tests on over 100 crystals, our DFT code's and VASP's mean charges of an element differed by 0.01 e in the median, and by about 0.3 e at most, in perchlorates, where our DFT code's match a calculation with all the electrons."}, "notes": ["A Bader charge is not an oxidation state: in a salt it's usually smaller, and in an alloy it also counts how the atoms share the space.", "Our own script averages the atoms' charges, and gives any maximum of the density on a bond between two like atoms of a non-metal or metalloid to those atoms.", "The remaining notes are on the crystal's structure and ground state.", "A non-collinear magnetic order, of which none was calculated, may be lower.", "In our tests on oxides, the gap in r²SCAN with a U missed measured ones by 0.5 eV on average, and was about as often too wide as too narrow.", "r²SCAN+U can choose the wrong magnetic order, or give one to a crystal that really has none."], "caution": "The crystal's structure or ground state is in some doubt; see the notes after the results.", "structure": {"cell": {"a": 6.692, "c": 4.237}, "sites": [["Mg", "8h", 0.1995, 0.3988, 0], ["V", "2a", 0, 0, 0], ["O", "2b", 0, 0, 0.5], ["O", "8h", 0.1035, 0.6944, 0]], "relaxed_in": "r²SCAN+U (U = 1 eV on V)", "starting_structure": "a calculated one from the Alexandria database"}, "values": {"mean_charges_e": {"Mg": 1.75, "V": 1.45, "O": -1.69}, "mean_basin_volumes_Å3": {"Mg": 4.5, "V": 9.4, "O": 13.5}}, "ground_state": {"method": "r²SCAN+U", "program": "our DFT code", "energy_above_hull_meV_per_atom": 12, "magnetic_order": "antiferromagnetic"}, "notes_on_the_results": {"notes": ["The remaining notes are on the crystal's structure and ground state.", "The lowest calculated mixture of competing phases rests on the fitted energy of V, with which that metal's compounds are usually off by 0.1 eV for each of its atoms, and seldom by over 0.3. Alloys and other metal-rich compounds of V are left out in r²SCAN+U, and one of them might lower the mixture."]}, "run_times": {"this_property": ["Our DFT code, r²SCAN+U single point with Bader charges (40 atoms, 96 k-points, spin-polarised): 28 s on 16 vCPUs (AMD EPYC)."]}}